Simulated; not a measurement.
{"formula": "ScFeCoB2", "space_group": "I-4m2", "property": "optical response and colour of a metal", "method": {"name": "r²SCAN", "program": "dft", "known_error": "In our tests on 21 metals, its reflectance near 633 nm missed the measured one by 4 percentage points in the median, but by 19 to 28 in copper, TiN and AuAl₂, and in an earlier test by 38 in VN."}, "notes": ["The spectrum is that of independent particles, without local fields or spin–orbit coupling. The free electrons' damping isn't calculated, but taken as 0.1 eV. The transitions between bands are smeared by 0.1 eV, and their lifetimes, which would smooth peaks and dips, are left out.", "A reflectance is a flat surface's at normal incidence, and the colour is that of its mirror reflection in daylight. They and ε are means over polarisations. The film is free-standing and has that mean ε, and the sunlight is AM1.5G. The sphere is far smaller than the wavelength, and a value for a range is a mean over photon energy.", "These are the figures of the magnetic order that is given, and can change much with that order. The plasma energy and colour can be far off if the moments are false.", "The lowest plasmon is taken as the first energy at which ε₁ rises through zero with an ε₂ under 2, or under 5 if that zero is sharp. The strongest peak of energy loss can lie far higher. Over 8 eV ε₁ often grazes zero, so the plasmon can be many eV wide, and another zero could have counted. Its energy hasn't been tested against measurement.", "The remaining notes are on the crystal's structure and ground state.", "r²SCAN puts the magnetic metals Cr, Fe and Co too low in energy beside many of their compounds, so one that has been made can seem unstable, most of all where that element is among its competing phases.", "r²SCAN can give a metal moments that are too large, or that the real one lacks, and can choose the wrong order."], "structure": {"cell": {"a": 3.392, "c": 8.93}, "sites": [["Sc", "2a", 0, 0, 0], ["Fe", "2c", 0, 0.5, 0.25], ["Co", "2d", 0, 0.5, 0.75], ["B", "4e", 0, 0, 0.3956]], "relaxed_in": "r²SCAN", "starting_structure": "a calculated one from the Open Quantum Materials Database"}, "values": {"unscreened_plasma_energy_of_free_electrons_eV": 4.14, "least_unscreened_plasma_energy_over_polarisations_eV": 3.91, "polarisation_of_plasmon_and_onset": "along c", "lowest_plasmon_eV": 19.67, "interband_onset_eV": null, "reflectance_percent": {"450 nm": 54, "550 nm": 54, "633 nm": 59, "650 nm": 59}, "permittivity_at_633_nm": {"ε1": -3.9, "ε2": 23}, "interband_ε2": {"0.5 eV": 53, "0.75 eV": 40, "1 eV": 32, "1.25 eV": 34, "1.5 eV": 30, "2 eV": 22, "3 eV": 14, "5 eV": 7.2}, "plasmonic_quality_−ε1/ε2_at_633_nm": 0.17, "colour_CIELAB": {"L*": 79, "a*": 3, "b*": 1, "C*": 3}, "sunlight_absorbed_by_an_opaque_piece_percent": 41, "daylight_through_a_10_nm_film_percent": 22, "width_of_hyperbolic_range_eV": 0.0, "absorption_of_a_small_sphere_in_water_um2_per_um3": {"400 to 700 nm": 15, "700 to 1350 nm": 4.5}, "mean_interband_ε2_from_800_to_2500_nm": 37}, "ground_state": {"method": "r²SCAN", "program": "dft", "energy_above_hull_meV_per_atom": 138, "magnetic_order": "ferromagnetic"}, "notes_on_the_results": {"notes": ["The free electrons' plasma energy is 4.14 eV (3.9 across c and 4.6 along c). The plasmon is given for light polarised along c, where the crystal conducts best. That polarisation's ε₁ first rises through zero at 1.82 eV, but with an ε₂ of 18 that is too damped to count as a plasmon. The lowest zero that is sharp, or has little loss, is the plasmon at 19.67 eV.", "For light polarised along c, the ε₂ of the transitions between bands is already over 1 at 0.3 eV, the lowest energy that is looked at, so no onset is given. A clear window, in which it stays under 1 just above the plasmon, is looked for only where the plasmon lies under 5 eV.", "At 633 nm, by axis, ε is −6.0 + 25i across c and 0.34 + 19i along c. Depending on the polarisation, it reflects 62% across c and 53% along c, a contrast of 9 points.", "The absorption of a small sphere of it in water has no strong, clear peak between 0.5 and 5 eV, but rises to 66 μm² per μm³ by 5 eV. The sphere's plasmon needs ε₁ near −3.5 and a small ε₂.", "From 0.76 eV to 1.75 eV, ε₁ is negative for one polarisation and positive for another, and that is the widest of several such stretches. But to count as hyperbolic it has to be larger in size than ε₂ in both, and no such range is 0.05 eV wide. Within that stretch it comes nearest at 1.05 eV, where ε is 14 + 34i across c and −16 + 34i along c."]}, "run_times": {"this_property": ["r²SCAN single point with independent-particle optics (5 atoms, 1,728 k-points, 60 bands, k·p interpolation between the k-points, spin-polarised): 98 s on 4 vCPUs (AMD EPYC)."]}}